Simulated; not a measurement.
{"formula": "ThRh2", "space_group": "P6_3/mmc", "property": "shifts of the vibrations at Γ with pressure", "method": {"name": "harmonic modes at Γ, from force constants by perturbation theory in r²SCAN, in cells with 2% less and more volume, with the shape and atoms relaxed", "program": "The DFT code, with our own scripts for the modes and their slopes", "known_error": "In our only test on a metal, Sb, the slope was nearly twice the measured one, while in 14 insulators without moments, half of 62 measured slopes, all under 10 cm⁻¹ per GPa, were met within 0.4."}, "notes": ["A Grüneisen parameter is −d ln ν/d ln V, and a slope is that times the frequency over the bulk modulus, both at zero pressure and 0 K.", "In our tests, two codes' Grüneisen parameters differed by up to 0.15 for lines above 170 cm⁻¹, and mostly by up to 0.4 for those from 90 to 150, and none under 90 was compared. For a line near 90 cm⁻¹ that pressure softens fast, they were −5.9 and −4.4.", "In our tests on 20 non-magnetic metals in r²SCAN, 1.5 times the k-points along each axis changed the highest line's Grüneisen parameter by 3% or less in 18, and by 10 and 14% in the other two.", "The k-points can move a metal's low modes far: in our tests a denser mesh raised one by half in one metal, and made a large imaginary one real in another.", "The vibrations are calculated without spin–orbit coupling, which can shift them with such heavy atoms."], "caution": "Some of these results are doubtful; see the notes after them.", "structure": {"cell": {"a": 4.704, "c": 5.926}, "sites": [["Th", "2c", "1/3", "2/3", 0.25], ["Rh", "2a", 0, 0, 0], ["Rh", "2d", "1/3", "2/3", 0.75]], "relaxed_in": "r²SCAN", "starting_structure": "a measured one from the Crystallography Open Database"}, "values": {"highest_mode_slope_cm-1_per_GPa": 2.5, "highest_mode_gruneisen_parameter": 2.6, "least_gruneisen_parameter_of_modes_from_50_cm-1": 0.7, "modes": [{"frequency_cm-1": 61, "symmetry": "E2g", "allowed_in": "Raman", "gruneisen_parameter": 2.2, "slope_cm-1_per_GPa": 0.9, "kinetic_energy_and_motion": "Th 59%, Rh 41%"}, {"frequency_cm-1": 79, "symmetry": "E2u", "allowed_in": "neither Raman nor infrared", "gruneisen_parameter": 3.2, "slope_cm-1_per_GPa": 1.6, "kinetic_energy_and_motion": "Rh 100%"}, {"frequency_cm-1": 80, "symmetry": "B1g", "allowed_in": "neither Raman nor infrared", "gruneisen_parameter": 0.7, "slope_cm-1_per_GPa": 0.3, "kinetic_energy_and_motion": "Th 68%, Rh 32%"}, {"frequency_cm-1": 93, "symmetry": "A2u", "allowed_in": "infrared", "gruneisen_parameter": 2.1, "slope_cm-1_per_GPa": 1.3, "kinetic_energy_and_motion": "Rh 66%, Th 34%"}, {"frequency_cm-1": 98, "symmetry": "E1u", "allowed_in": "infrared", "gruneisen_parameter": 4.0, "slope_cm-1_per_GPa": 2.5, "kinetic_energy_and_motion": "Rh 87%"}, {"frequency_cm-1": 112, "symmetry": "E2g", "allowed_in": "Raman", "gruneisen_parameter": 3.2, "slope_cm-1_per_GPa": 2.4, "kinetic_energy_and_motion": "Rh 59%, Th 41%"}, {"frequency_cm-1": 130, "symmetry": "E1u", "allowed_in": "infrared", "gruneisen_parameter": 2.6, "slope_cm-1_per_GPa": 2.1, "kinetic_energy_and_motion": "Rh 66%, Th 34%"}, {"frequency_cm-1": 130, "symmetry": "A2u", "allowed_in": "infrared", "gruneisen_parameter": 2.2, "slope_cm-1_per_GPa": 1.9, "kinetic_energy_and_motion": "Rh 87%"}, {"frequency_cm-1": 140, "symmetry": "B2u", "allowed_in": "neither Raman nor infrared", "gruneisen_parameter": 3.3, "slope_cm-1_per_GPa": 3.0, "kinetic_energy_and_motion": "Rh 100%"}, {"frequency_cm-1": 146, "symmetry": "B1g", "allowed_in": "neither Raman nor infrared", "gruneisen_parameter": 2.6, "slope_cm-1_per_GPa": 2.5, "kinetic_energy_and_motion": "Rh 68%, Th 32%"}], "bulk_modulus_GPa": 155, "percent_change_of_axes_for_1_percent_of_volume": {"a": 0.29, "c": 0.42}}, "ground_state": {"method": "r²SCAN", "program": "dft", "energy_above_hull_meV_per_atom": 16, "magnetic_order": "none"}, "notes_on_the_results": {"notes": ["If it's really a metal, free electrons largely hide the infrared lines.", "A separate calculation of its harmonic spectrum, by frozen waves, found no imaginary mode at its own wavevectors."]}, "run_times": {"this_property": ["r²SCAN relaxation in a fixed cell, 5 runs (6 atoms, 1,089 k-points, 1 step): 4 to 8 s each on 16 vCPUs (Intel Xeon), summing to 32 s.", "r²SCAN DFPT Γ-point phonons with their ground state, 3 runs (6 atoms, 1,089 k-points): 4.8 to 9.7 min each on 16 vCPUs (Intel Xeon), summing to 20 min.", "Together these used 5.4 vCPU-hours."]}}